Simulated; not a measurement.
{"formula": "La4ZnGaO", "space_group": "Cmcm", "property": "Bader charges", "method": {"name": "r²SCAN, with Bader's analysis of the density", "program": "our DFT code", "known_error": "In our tests on over 100 crystals, our DFT code's and VASP's mean charges of an element differed by 0.01 e in the median, and by about 0.3 e at most, in perchlorates, where our DFT code's match a calculation with all the electrons."}, "notes": ["A Bader charge is not an oxidation state: in a salt it's usually smaller, and in an alloy it also counts how the atoms share the space.", "Our own script averages the atoms' charges, and gives any maximum of the density on a bond between two like atoms of a non-metal or metalloid to those atoms.", "Electrons between the atoms, as in an electride, count as an atom's unless the density has a maximum there."], "structure": {"cell": {"a": 7.142, "b": 14.93, "c": 7.141}, "sites": [["La", "4c", 0, 0.0704, 0.25], ["La", "4c", 0, 0.4275, 0.25], ["La", "8d", 0.25, 0.25, 0], ["Zn", "4c", 0, 0.8732, 0.25], ["Ga", "4c", 0, 0.6281, 0.25], ["O", "4c", 0, 0.248, 0.25]], "relaxed_in": "r²SCAN", "starting_structure": "a calculated one from the Alexandria database"}, "values": {"mean_charges_e": {"La": 1.21, "Zn": -1.57, "Ga": -1.8, "O": -1.46}, "mean_basin_volumes_Å3": {"La": 26.5, "Zn": 34.4, "Ga": 36.9, "O": 12.8}}, "ground_state": {"method": "r²SCAN", "program": "our DFT code", "energy_above_hull_meV_per_atom": 73, "magnetic_order": "none"}, "run_times": {"this_property": ["Our DFT code, r²SCAN single point with Bader charges (14 atoms, 256 k-points): 40 s on 16 vCPUs (Intel Xeon)."]}}